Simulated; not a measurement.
{"formula": "NaTl3W2O8", "space_group": "P-3m1", "property": "electric field gradients and quadrupole couplings", "method": {"name": "r²SCAN", "program": "dft", "known_error": "In our tests on 74 crystals, 83 quadrupole couplings of various elements lay typically 10% from the measured ones, and within 25% four times in five, though small ones can be far off."}, "notes": ["The gradients are for atoms at rest. Vzz is the tensor's principal value of largest size. A coupling is the size of eQVzz/h, for the isotope's tabulated quadrupole moment Q (Stone, IAEA, INDC(NDS)-0833, 2021). A site's number counts its element's sites in the structure's order.", "Spin–orbit coupling is left out, which can move the gradients at and beside Tl and W. In our tests it moved some heavy elements' by next to nothing, and Bi's in Bi₂Se₃ by over half.", "We haven't compared a gradient at Tl1, Tl2 and W with measurement, so the known error doesn't cover it.", "The remaining notes are on the crystal's structure and ground state.", "In a wide-gap oxide of Ti, V, Nb, Ta, Mo or W, the gap in r²SCAN is typically 0 to 15% below the measured edge of absorption, by our tests.", "With spin–orbit coupling a gap in r²SCAN is usually too narrow, so it needn't be nearer the real one than the gap without."], "structure": {"cell": {"a": 6.105, "c": 7.78}, "sites": [["Na", "1a", 0, 0, 0], ["Tl", "1b", 0, 0, 0.5], ["Tl", "2d", "1/3", "2/3", 0.1656], ["W", "2d", "1/3", "2/3", 0.7135], ["O", "2d", "1/3", "2/3", 0.4849], ["O", "6i", 0.1749, 0.8251, 0.7922]], "relaxed_in": "r²SCAN", "starting_structure": "a calculated one from the Alexandria database"}, "values": {"sites": {"Na": {"Vzz_1e21_V_per_m2": -0.75, "asymmetry": 0.0, "Vzz_axis": "along c", "isotope": "23Na", "quadrupole_coupling_size_MHz": 1.88, "highest_NQR_line_MHz": 0.941}, "Tl1": {"Vzz_1e21_V_per_m2": -11.9, "asymmetry": 0.0}, "Tl2": {"Vzz_1e21_V_per_m2": -13.7, "asymmetry": 0.0}, "W": {"Vzz_1e21_V_per_m2": -3.06, "asymmetry": 0.0}, "O1": {"Vzz_1e21_V_per_m2": 2.11, "asymmetry": 0.0, "isotope": "17O", "quadrupole_coupling_size_MHz": 1.31, "highest_NQR_line_MHz": 0.392}, "O2": {"Vzz_1e21_V_per_m2": -0.81, "asymmetry": 0.25, "isotope": "17O", "quadrupole_coupling_size_MHz": 0.5, "highest_NQR_line_MHz": 0.148}}}, "ground_state": {"method": "r²SCAN", "program": "dft", "energy_above_hull_meV_per_atom": 1, "magnetic_order": "none"}, "run_times": {"this_property": ["r²SCAN single point with electric field gradients (14 atoms, 144 k-points): 9 s on 4 vCPUs (AMD EPYC)."]}}